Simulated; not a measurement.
{"formula": "SrPd3Ga5", "space_group": "Cmcm", "property": "relaxed structure and formation energy", "method": {"name": "r²SCAN", "program": "dft", "known_error": "On alloys and other crystals with few anions or none in our tests, it missed measured formation enthalpies by 0.05 eV per atom and volumes by 1.5% on average. Its competing phases and elements may have used any of our builds. Put on one zero, their energies agreed within 0.13 meV per atom in nine of ten, but about one magnetic run in fifty ended in another state."}, "notes": ["A learned potential took the relaxation's first steps, and DFT finished it. No distortion of lower symmetry was looked for, except any that an order of spins or orbitals brings, so the crystal may be unstable against one.", "The hull is built from a list of measured and predicted phases of these elements, in the same method. Most of those were relaxed by a learned potential and then loosely by DFT, which in a few left the potential's cell as it was.", "In our tests the cohesive energies of 22 transition metals missed by 0.4 eV per atom on average, and a compound carries its elements' errors in proportion.", "The states at the Fermi level are averaged over about 0.1 eV.", "A label such as Pd1 counts that element's sites, in the structure's order.", "The formation energy is relative to fcc Sr (ferromagnetic in r²SCAN, unlike the real metal; the moments lower that metal by about 8 meV per Sr atom), fcc Pd (ferromagnetic in r²SCAN, unlike the real metal; the moments lower that metal by about 10 meV per Pd atom) and α-Ga.", "Our list of phases has no other structure of this formula, so none was compared."], "values": {"formation_energy_eV_per_atom": -0.579, "energy_above_hull_meV_per_atom": 78, "cohesive_energy_eV_per_atom": 3.72, "band_gap_eV": 0.0, "states_at_fermi_level_per_eV_per_atom": 0.34, "unenhanced_sommerfeld_coefficient_mJ_per_K2_per_mol_of_atoms": 0.8, "density_g_per_cm3": 7.39, "volume_Å3_per_atom": 18.87, "magnetic_order": "none", "dimensions_of_bonding": 3, "is_polar": false, "nearest_neighbours_Å": {"Pd–Ga": 2.47, "Ga–Ga": 2.5, "Sr–Pd": 3.37}, "neighbours": {"Sr": "7 Pd (2 at 3.37, 4 at 3.43 and 1 at 3.76 Å), 14 Ga at 3.66 to 4.00 Å and 2 Sr at 4.14 Å", "Pd1": "6 Ga (2 at 2.58 and 4 at 2.59 Å) and 3 Sr (2 at 3.37 and 1 at 3.76 Å) [2 more Ga at 3.63 Å]", "Pd2": "7 Ga at 2.47 to 2.75 Å, 1 Pd at 2.92 Å and 2 Sr at 3.43 Å", "Ga1": "4 Pd at 2.53 Å, 6 Ga (2 at 2.71 and 4 at 2.95 Å) and 2 Sr at 3.79 Å [2 more Pd at 3.63 Å]", "Ga2": "4 Pd (1 at 2.47, 1 at 2.58 and 2 at 2.75 Å), 5 Ga (1 at 2.71, 2 at 2.85 and 2 at 2.99 Å) and 2 Sr at 3.66 Å", "Ga3": "5 Ga (1 at 2.50, 2 at 2.95 and 2 at 2.99 Å), 4 Pd (1 at 2.55, 1 at 2.57 and 2 at 2.59 Å) and 3 Sr (2 at 3.72 and 1 at 3.80 Å)"}, "lowest_mixture_of_other_formulas": [{"formula": "SrPdGa3", "space_group": "Cmcm", "share_of_atoms": 0.556, "formation_energy_eV_per_atom": -0.659, "structure_is_from": "the Materials Project"}, {"formula": "PdGa", "space_group": "P2_13", "share_of_atoms": 0.444, "formation_energy_eV_per_atom": -0.656, "structure_is_from": "the Materials Project"}], "energy_above_that_mixture_meV_per_atom": 78}, "structure": {"cell": {"a": 4.138, "b": 12.847, "c": 12.78}, "sites": [["Sr", "4c", 0, 0.1582, 0.25], ["Pd", "4c", 0, 0.8657, 0.25], ["Pd", "8f", 0, 0.3944, 0.5427], ["Ga", "4a", 0, 0, 0], ["Ga", "8f", 0, 0.2025, 0.56], ["Ga", "8f", 0, 0.4379, 0.1522]], "relaxed_in": "r²SCAN", "before_relaxation": {"source": "a calculated one from the Alexandria database", "space_group": "Cmcm", "cell": {"a": 4.148, "b": 13.053, "c": 12.961}, "sites": [["Sr", "4c", 0, 0.1582, 0.25], ["Pd", "4c", 0, 0.8642, 0.25], ["Pd", "8f", 0, 0.3943, 0.5443], ["Ga", "4a", 0, 0, 0], ["Ga", "8f", 0, 0.2034, 0.5614], ["Ga", "8f", 0, 0.4377, 0.1519]]}}, "notes_on_the_results": {"notes": ["No lower state came from starting with parallel spins."]}, "run_times": {"relaxation_and_ground_state": ["The learned potential PET-MAD, first guess at the structure, which DFT may not use (18 atoms): 15 s on 4 vCPUs (AMD EPYC).", "r²SCAN single point, 2 runs (18 atoms): 28 s (96 k-points, light settings) and 46 s (40 k-points, spin-polarised) on 4 vCPUs (Intel Xeon).", "r²SCAN single point, 3 runs (18 atoms): from 9 s (96 k-points, spin-polarised, light settings) to 22 s (288 k-points) on 16 vCPUs (Intel Xeon), summing to 46 s.", "r²SCAN relaxation, 2 runs (18 atoms, 5 steps): 21 s (108 k-points) and 32 s (288 k-points) on 16 vCPUs (Intel Xeon).", "r²SCAN single point with band energies (18 atoms, 180 k-points, bands at 124 k-points): 59 s on 16 vCPUs (Intel Xeon).", "Together these used 48 vCPU-minutes."]}}